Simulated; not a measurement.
{"formula": "CoSF", "space_group": "P2/m", "property": "surface energy and band edges", "of": {"face": "(0 0 1)", "termination": "half a plane of F, with half a plane of Co at 0.77 Å, half a plane of F at 1.55 Å and S at 2.93 Å beneath it as cut"}, "method": {"name": "r²SCAN on a slab, with HSE06 for the band edges that are marked so", "program": "dft", "known_error": "Magnets with a gap are untested, and on ten faces of other crystals ionisation energies were on average 0.8 eV too low in r²SCAN and 0.4 eV off in HSE06, and up to 1.7 and 1.1 too low."}, "notes": ["The slab was started in the crystal's magnetic order, and no other was tried at the face.", "The band edges are the crystal's own, and leave out the face's states in the gap.", "The moments are sizes, for each element's outermost atoms, however deep those lie. Each is within a sphere whose radius is about 0.4 of its atom's shortest bond, so a change in that bond at the face changes the value by that alone.", "The cut isn't flat, but goes round some atoms.", "The cut breaks 7.0 Co–F (2.21 Å) and 7.0 Co–S (2.45 Å) bonds per nm², for the two new faces together.", "The slab's atoms weren't shaken in DFT, so any distortion that orders the orbitals at the face may have been missed. In our tests with a U on six faces whose ions have a choice of orbitals, shaking lowered two surface energies, by 12 and 23%.", "The slab is bare and stoichiometric. A learned potential (PET-OMat) chose its cut and starting positions, from which r²SCAN relaxed it, with its middle held. A reconstruction may have been missed.", "The remaining notes are on the crystal's structure and ground state.", "r²SCAN can choose the wrong magnetic order, or give one to a crystal that really has none."], "caution": "The crystal's structure or ground state is in some doubt; see the notes after the results.", "structure": {"cell": {"a": 4.422, "b": 3.245, "c": 5.65, "beta": 96.63}, "sites": [["Co", "1a", 0, 0, 0], ["Co", "1h", 0.5, 0.5, 0.5], ["S", "2m", 0.2066, 0, 0.6168], ["F", "2n", 0.2482, 0.5, 0.138]], "relaxed_in": "r²SCAN", "starting_structure": "a calculated one from the Open Quantum Materials Database", "slab": {"atoms": 36, "thickness_A": 16.8, "surface_cell": {"a": 3.25, "b": 8.84, "gamma": 90.0}}}, "values": {"surface_energy_J_per_m2": 0.48, "ionisation_energy_eV": 5.99, "electron_affinity_eV": 5.05, "ionisation_energy_hse06_eV": 6.61, "electron_affinity_hse06_eV": 4.35, "gap_at_face_eV": 0.76, "filled_surface_states_above_valence_top_eV": 0.17, "tensile_surface_stress_averaged_over_directions_N_per_m": 1.0, "outer_atoms_move_out_from_slab_middle_A": {"F": 0.04}, "moment_within_spheres_of_topmost_atoms_μB": {"Co": 2.51}, "their_moment_within_spheres_in_the_crystal_μB": {"Co": 2.52}}, "ground_state": {"method": "r²SCAN", "program": "dft", "energy_above_hull_meV_per_atom": 137, "magnetic_order": "antiferromagnetic"}, "notes_on_the_results": {"notes": ["Another cut of this face gives 0.45 J/m², as the mean of its two sides.", "The remaining notes are on the crystal's structure and ground state.", "Without a U, the gap in r²SCAN of a compound with moments on an open d shell can be several times too narrow."]}, "run_times": {"this_property": ["The learned potential PET-OMat, first guess at the structure, which DFT may not use (12 atoms): 16 s on 4 vCPUs (Intel Xeon).", "The learned potential PET-OMat, screening and relaxations of candidate slabs, 3 runs (at most 96 atoms): from 50 s (1 face) to 3.7 min (14 faces) on 16 vCPUs, summing to 5.7 min.", "r²SCAN single point, 13 runs (spin-polarised): from 7 s (12 atoms, 216 k-points) to 2.6 min (72 atoms, 16 k-points, cell with vacuum) on 16 vCPUs (AMD EPYC), summing to 10 min.", "r²SCAN single point, 5 runs (spin-polarised): from 16 s (12 atoms, 105 k-points) to 71 s (24 atoms, 15 k-points, cell with vacuum) on 4 vCPUs, summing to 3.6 min.", "r²SCAN relaxation in a fixed cell, 8 runs (spin-polarised, cell with vacuum): from 17 s (24 atoms, 10 k-points, 5 steps) to 1.9 min (72 atoms, 6 k-points, 6 steps) on 16 vCPUs (AMD EPYC), summing to 7.5 min.", "r²SCAN single point with band energies, 4 runs (spin-polarised, cell with vacuum): from 81 s (36 atoms, 36 k-points, bands at 28 k-points) to 3.5 min (72 atoms, 16 k-points, bands at 20 k-points) on 16 vCPUs (AMD EPYC), summing to 8.4 min.", "r²SCAN single point with band energies (12 atoms, 48 k-points, bands at 1 k-point, spin-polarised): 11 s on 4 vCPUs (AMD EPYC).", "HSE06 single point with band energies, 2 runs (12 atoms, 48 k-points, spin-polarised): 21 s (bands at 1 k-point) and 31 s (bands at 5 k-points) on 16 vCPUs (AMD EPYC).", "HSE06 single point, 4 runs (spin-polarised, cell with vacuum): from 86 s (24 atoms, 10 k-points) to 6.3 min (48 atoms, 6 k-points) on 16 vCPUs (AMD EPYC), summing to 15 min.", "Together these used 13 vCPU-hours.", "These runs were for 4 cuts of its faces together."]}}